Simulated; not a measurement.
{"material": "amorphous Ti₀.₇Al₀.₃O₁.₃₅N₀.₃₄ on Si", "family": "amorphous insulators on silicon, germanium and other cubic channels", "design": {"channel": "Si", "host": "Ti", "guest": "Al", "share": 0.3, "nitrogen": 0.2}, "what": "one cell of amorphous Ti₀.₇Al₀.₃O₁.₃₅N₀.₃₄", "formula": "Al12Ti29N14O55", "method": "Quenched from the melt with the learned potential PET-MAD, which also gave the vibrations, and relaxed with its cell in r²SCAN (our DFT code). The gap with vibrations is from one snapshot, so its difference from the gap at rest is noisy. A gap is at Γ. It passes over one filled level for every 20 anions, and up to as many empty ones that are spread over fewer than ten atoms. The number of empty levels that are passed over is 1 in r²SCAN, 1 in HSE06, and in dielectric-dependent PBE0 1 at rest and 0 in the snapshot. So those four gaps may not all end on the same level. With no empty level passed over in each, and the same filled ones, the gaps would be 2.56, 3.56, 4.04 and 3.87 eV. Our DFT code is version 0.2.0, and VASP is version 6.6.1, in our patched build r10. PET-MAD gives forces in two ways, as the gradient of its energy and by a quicker direct prediction, which needn't agree with it. This cell was quenched with the gradient, and the glasses in the method's own check against measurements with the direct forces. The optical permittivity is from r²SCAN in VASP.", "check_against_measurements": {"summary": "This method failed its check, against internal photoemission from one group on 12 channels and photoemission from seven groups on silicon. Between channels, a change in the insulator's conduction edge over the channel's valence edge was 0.68 eV off (root mean square), where 0.5 was allowed and predicting no change gives 0.70. A change of insulator was 0.69 eV off for electrons, against 0.64, and 0.87 for holes, against 0.92. Without silica, both were about twice as far off as predicting no change. Against internal photoemission, the conduction edges of insulators other than silica lay 0.5 eV too low on silicon, on average, and 0.5 eV too high on germanium. Barriers for holes were 0.7 eV too high on average, and Al₂O₃'s and HfO₂'s on silicon 0.9 to 2.3 eV too high. Nine of the alloy channels weren't compared, SiGe among them. The channel's gap, which the barrier for electrons subtracts, is unchecked, as are the density, the permittivity and the bonds.", "properties": {}}, "caveats": ["By our own rule, a cell is partly crystallised if its cations' strongest Bragg peak is over half a perfect crystal's. Glassy ones have 0.15 to 0.4 of it, and some lie between.", "The hybrid's gaps of these glasses can miss those of real films by about 2 eV either way. Silica's is 9.9 eV against a measured 8.9 (Afanas'ev and Stesmans, 2000)."], "quench_ps": 14.1, "partly_crystallised": false, "density_g_cm3": 3.272, "optical_permittivity_zz": 4.621, "gap_ev": {"r2scan": 2.668, "hse06": 3.709, "dielectric_dependent_pbe0": 4.178, "dielectric_dependent_pbe0_with_vibrations": 3.874}, "cations": {"Al": {"anions_around": 4.333, "median_bond_angstrom": 1.825}, "Ti": {"anions_around": 5.103, "median_bond_angstrom": 1.938}}, "largest_force_left_ev_angstrom": 0.057, "structure_from_learned_potential": {"lattice_angstrom": [[11.217, 0.0, 0.0], [0.0, 11.217, 0.0], [0.0, 0.0, 11.217]], "sites_fractional": [["Al", 0.3611, 0.3207, 0.9472], ["O", 0.0928, 0.4713, 0.2747], ["O", 0.5178, 0.2917, 0.9797], ["Al", 0.6994, 0.622, 0.8538], ["O", 0.0914, 0.2394, 0.9969], ["N", 0.6413, 0.4375, 0.2023], ["O", 0.5673, 0.3348, 0.7079], ["Ti", 0.2528, 0.418, 0.2197], ["O", 0.4917, 0.931, 0.6742], ["O", 0.705, 0.2181, 0.8191], ["O", 0.0837, 0.9848, 0.4237], ["O", 0.8822, 0.8251, 0.4002], ["O", 0.253, 0.3888, 0.5756], ["N", 0.9547, 0.0159, 0.1666], ["Ti", 0.9296, 0.0453, 0.6863], ["Al", 0.6391, 0.9753, 0.0371], ["Ti", 0.9382, 0.8898, 0.0359], ["O", 0.0228, 0.8167, 0.9081], ["Al", 0.662, 0.0862, 0.3993], ["Ti", 0.0379, 0.6156, 0.1732], ["O", 0.0957, 0.0793, 0.6636], ["Al", 0.3506, 0.8694, 0.7179], ["Ti", 0.8213, 0.138, 0.2014], ["O", 0.7062, 0.6298, 0.0271], ["Ti", 0.9066, 0.5642, 0.6768], ["O", 0.464, 0.511, 0.6267], ["O", 0.7231, 0.1204, 0.058], ["O", 0.7622, 0.9961, 0.7403], ["O", 0.5787, 0.5161, 0.86], ["Ti", 0.6345, 0.703, 0.1613], ["Ti", 0.175, 0.2498, 0.5803], ["O", 0.7523, 0.3932, 0.9604], ["O", 0.2665, 0.161, 0.461], ["O", 0.6819, 0.6927, 0.3214], ["Ti", 0.7735, 0.087, 0.8825], ["Ti", 0.4231, 0.5836, 0.8207], ["N", 0.0636, 0.6087, 0.7391], ["Ti", 0.95, 0.9639, 0.3328], ["O", 0.5821, 0.0095, 0.8912], ["N", 0.3495, 0.431, 0.8214], ["N", 0.6104, 0.8569, 0.1415], ["Ti", 0.3856, 0.3712, 0.6725], ["Al", 0.4292, 0.0516, 0.9355], ["O", 0.1779, 0.8486, 0.7409], ["O", 0.9337, 0.1017, 0.8485], ["Al", 0.5123, 0.5139, 0.2836], ["Ti", 0.6184, 0.4695, 0.5918], ["Ti", 0.484, 0.9411, 0.237], ["Ti", 0.1386, 0.1664, 0.8666], ["O", 0.2214, 0.0512, 0.1856], ["Ti", 0.0911, 0.1398, 0.1313], ["N", 0.8278, 0.0665, 0.3609], ["O", 0.9346, 0.7576, 0.1147], ["Ti", 0.7609, 0.4822, 0.0892], ["Ti", 0.8896, 0.3135, 0.536], ["Al", 0.2329, 0.5415, 0.0087], ["O", 0.2328, 0.8051, 0.0457], ["Ti", 0.1265, 0.9346, 0.5723], ["O", 0.1171, 0.0179, 0.9748], ["N", 0.2779, 0.3963, 0.0601], ["O", 0.6214, 0.9341, 0.3643], ["O", 0.3728, 0.4599, 0.3152], ["O", 0.3757, 0.8324, 0.2265], ["N", 0.0453, 0.2812, 0.4762], ["O", 0.7901, 0.9282, 0.9774], ["O", 0.8462, 0.1657, 0.6061], ["N", 0.6574, 0.2028, 0.2779], ["O", 0.8596, 0.3738, 0.3686], ["N", 0.7085, 0.3299, 0.5283], ["O", 0.9617, 0.906, 0.622], ["O", 0.3427, 0.9376, 0.8661], ["O", 0.3701, 0.1968, 0.6507], ["Ti", 0.2944, 0.1471, 0.292], ["N", 0.3478, 0.6998, 0.722], ["O", 0.6216, 0.754, 0.8165], ["Ti", 0.6707, 0.2092, 0.6391], ["Ti", 0.5425, 0.2151, 0.1396], ["O", 0.9176, 0.6176, 0.5273], ["O", 0.9032, 0.5222, 0.1559], ["O", 0.7225, 0.5569, 0.6783], ["O", 0.2971, 0.9533, 0.5839], ["O", 0.2291, 0.6001, 0.1627], ["O", 0.5933, 0.489, 0.4216], ["O", 0.3183, 0.17, 0.9109], ["O", 0.4236, 0.0469, 0.3612], ["O", 0.4831, 0.6365, 0.1832], ["O", 0.4065, 0.2492, 0.2172], ["O", 0.9385, 0.2472, 0.1861], ["Al", 0.6244, 0.3553, 0.8722], ["Ti", 0.406, 0.0801, 0.5409], ["O", 0.0528, 0.7011, 0.3037], ["N", 0.163, 0.2546, 0.2507], ["Ti", 0.0235, 0.3323, 0.3134], ["N", 0.4885, 0.0576, 0.099], ["Ti", 0.6344, 0.8798, 0.7206], ["O", 0.129, 0.7611, 0.5283], ["Ti", 0.7159, 0.8121, 0.4223], ["Al", 0.3405, 0.7117, 0.1275], ["Ti", 0.1862, 0.8818, 0.922], ["Al", 0.0039, 0.6614, 0.8823], ["N", 0.582, 0.1149, 0.5406], ["O", 0.9179, 0.4036, 0.6635], ["O", 0.6848, 0.8075, 0.5779], ["O", 0.0829, 0.587, 0.9936], ["Al", 0.9988, 0.7195, 0.4458], ["O", 0.3604, 0.6312, 0.9716], ["O", 0.1432, 0.2729, 0.7522], ["Ti", 0.1855, 0.6933, 0.673], ["Ti", 0.6965, 0.3633, 0.3487], ["O", 0.8567, 0.6294, 0.8397]]}, "structure_after_r2scan": {"lattice_angstrom": [[11.238, 0.316, -0.328], [0.316, 11.667, 0.062], [-0.328, 0.062, 10.81]], "sites_fractional": [["Al", 0.3613, 0.3228, 0.9381], ["O", 0.1275, 0.4493, 0.2567], ["O", 0.5194, 0.2925, 0.9856], ["Al", 0.6973, 0.624, 0.8501], ["O", 0.089, 0.231, 0.9727], ["N", 0.6483, 0.4584, 0.2017], ["O", 0.5803, 0.345, 0.7074], ["Ti", 0.2726, 0.3683, 0.2115], ["O", 0.4843, 0.937, 0.6615], ["O", 0.6965, 0.2117, 0.8322], ["O", 0.0895, 0.0143, 0.4354], ["O", 0.8922, 0.8421, 0.3745], ["O", 0.2651, 0.3901, 0.5441], ["N", 0.951, 0.0156, 0.1684], ["Ti", 0.9181, 0.046, 0.7083], ["Al", 0.6316, 0.9551, 0.0452], ["Ti", 0.9328, 0.8777, 0.0543], ["O", 0.0287, 0.8192, 0.9253], ["Al", 0.665, 0.0864, 0.397], ["Ti", 0.047, 0.5987, 0.1894], ["O", 0.0848, 0.0611, 0.7174], ["Al", 0.3523, 0.8695, 0.7112], ["Ti", 0.8168, 0.146, 0.1997], ["O", 0.7152, 0.6262, 0.0312], ["Ti", 0.8978, 0.5883, 0.6701], ["O", 0.4634, 0.5124, 0.6183], ["O", 0.7052, 0.1012, 0.0695], ["O", 0.7532, 0.9982, 0.7389], ["O", 0.576, 0.5234, 0.8616], ["Ti", 0.6248, 0.6896, 0.1618], ["Ti", 0.1858, 0.2652, 0.5547], ["O", 0.7542, 0.3932, 0.9629], ["O", 0.2741, 0.1584, 0.4593], ["O", 0.6866, 0.6986, 0.3253], ["Ti", 0.7529, 0.0739, 0.8953], ["Ti", 0.4167, 0.5757, 0.8036], ["N", 0.0562, 0.6283, 0.7295], ["Ti", 0.9534, 0.9844, 0.3447], ["O", 0.5773, 0.0004, 0.8896], ["N", 0.3578, 0.4196, 0.8023], ["N", 0.5859, 0.8354, 0.1335], ["Ti", 0.3994, 0.3699, 0.6542], ["Al", 0.4266, 0.0434, 0.9333], ["O", 0.1738, 0.8465, 0.7467], ["O", 0.9106, 0.0714, 0.8844], ["Al", 0.5074, 0.5124, 0.2764], ["Ti", 0.6208, 0.4743, 0.5909], ["Ti", 0.4911, 0.929, 0.2531], ["Ti", 0.1592, 0.1616, 0.8512], ["O", 0.2073, 0.0313, 0.1919], ["Ti", 0.0816, 0.1309, 0.1142], ["N", 0.8304, 0.0888, 0.3662], ["O", 0.9503, 0.7471, 0.1349], ["Ti", 0.7712, 0.4803, 0.0949], ["Ti", 0.8951, 0.317, 0.5289], ["Al", 0.2319, 0.5528, 0.0236], ["O", 0.2657, 0.8189, 0.0549], ["Ti", 0.1194, 0.9487, 0.5877], ["O", 0.1383, 0.0253, 0.9683], ["N", 0.2794, 0.4029, 0.05], ["O", 0.6464, 0.9373, 0.3554], ["O", 0.3884, 0.4345, 0.3029], ["O", 0.3844, 0.8296, 0.282], ["N", 0.0435, 0.2919, 0.4542], ["O", 0.7791, 0.9088, 0.9959], ["O", 0.86, 0.1845, 0.6324], ["N", 0.6447, 0.2094, 0.2745], ["O", 0.8501, 0.3566, 0.3506], ["N", 0.7117, 0.334, 0.5288], ["O", 0.9471, 0.932, 0.6049], ["O", 0.3424, 0.9382, 0.8602], ["O", 0.3962, 0.2004, 0.6505], ["Ti", 0.2858, 0.1254, 0.2891], ["N", 0.3495, 0.7063, 0.7009], ["O", 0.6246, 0.7613, 0.8164], ["Ti", 0.6811, 0.2147, 0.6437], ["Ti", 0.5321, 0.1944, 0.1363], ["O", 0.8724, 0.6821, 0.531], ["O", 0.9227, 0.4915, 0.1718], ["O", 0.7179, 0.5651, 0.6832], ["O", 0.2832, 0.9705, 0.5949], ["O", 0.224, 0.6265, 0.1714], ["O", 0.5947, 0.4979, 0.4199], ["O", 0.3287, 0.1725, 0.9084], ["O", 0.4354, 0.0441, 0.3676], ["O", 0.4695, 0.6375, 0.1867], ["O", 0.3855, 0.2273, 0.2042], ["O", 0.9322, 0.2404, 0.1609], ["Al", 0.6217, 0.358, 0.8784], ["Ti", 0.4207, 0.0785, 0.551], ["O", 0.0404, 0.6421, 0.343], ["N", 0.1532, 0.2356, 0.2345], ["Ti", 0.0186, 0.3404, 0.282], ["N", 0.4852, 0.0416, 0.1039], ["Ti", 0.6324, 0.8859, 0.723], ["O", 0.1197, 0.7853, 0.5244], ["Ti", 0.7381, 0.8034, 0.4307], ["Al", 0.3322, 0.7291, 0.1747], ["Ti", 0.1922, 0.8852, 0.9258], ["Al", 0.0053, 0.6706, 0.8849], ["N", 0.5956, 0.1187, 0.544], ["O", 0.9232, 0.4399, 0.6208], ["O", 0.6804, 0.8203, 0.5798], ["O", 0.0769, 0.5828, 0.999], ["Al", 0.9895, 0.7338, 0.4508], ["O", 0.3353, 0.617, 0.9363], ["O", 0.154, 0.2617, 0.7213], ["Ti", 0.1832, 0.7055, 0.6688], ["Ti", 0.6891, 0.3612, 0.3474], ["O", 0.857, 0.6393, 0.8398]]}, "run_times": ["r²SCAN and HSE06 on the channel's crystal in our DFT code (8 atoms): 26 s on 16 vCPUs (Intel Xeon).", "melt and quench of the insulator on the channel with PET-MAD, 10 runs (226 atoms): 1,155 to 1,613 s each on 16 vCPUs (AMD EPYC).", "r²SCAN relaxation of the stack in our DFT code, 10 runs (226 atoms): 199 to 655 s each on 16 vCPUs (AMD EPYC, Intel Xeon).", "melt, quench and vibrations of the glass with PET-MAD, on its energy's gradient, 6 runs (110 atoms): 2,274 to 2,552 s each on 4 vCPUs (Intel Xeon).", "r²SCAN relaxation of the glass in our DFT code, 6 runs (110 atoms): 135 to 462 s each on 16 vCPUs (AMD EPYC, Intel Xeon).", "levels of the glass in our DFT code, once with HSE06 and twice with dielectric-dependent PBE0, 6 runs (110 atoms): 293 to 779 s each on 16 vCPUs (AMD EPYC, Intel Xeon)."]}